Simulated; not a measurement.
{"formula": "Sn4SbSe7", "space_group": "Cm", "property": "plasma frequency and Fermi velocity", "method": {"name": "r²SCAN+rVV10", "program": "The DFT code and BoltzTraP2 26.3.1", "known_error": "In our tests on 28 metals, its plasma frequencies missed the measured ones by 13% in the median and were mostly too high, most of all in the magnets Fe and FeSn, at 1.7 and 2.6 times the measured."}, "notes": ["BoltzTraP2 interpolated the bands from 514 irreducible k-points. The sums over the Fermi surface are at 300 K, without spin–orbit coupling. The plasma frequency is Drude's, unscreened. All electrons are taken to have one mean free path λ, which isn't calculated. Correlations that make electrons heavier are left out."], "structure": {"cell": {"a": 12.945, "b": 4.109, "c": 12.549, "beta": 104.38}, "sites": [["Sn", "2a", 0, 0, 0], ["Sn", "2a", 0.1109, 0, 0.4336], ["Sn", "2a", 0.3367, 0, 0.1902], ["Sn", "2a", 0.6714, 0, 0.8301], ["Sb", "2a", 0.8621, 0, 0.5622], ["Se", "2a", 0.0173, 0, 0.7934], ["Se", "2a", 0.2543, 0, 0.6376], ["Se", "2a", 0.3507, 0, 0.9676], ["Se", "2a", 0.4833, 0, 0.4808], ["Se", "2a", 0.6491, 0, 0.0457], ["Se", "2a", 0.725, 0, 0.3643], ["Se", "2a", 0.9886, 0, 0.2122]], "relaxed_in": "r²SCAN+rVV10", "starting_structure": "a calculated one from the Alexandria database"}, "values": {"plasma_frequency_eV": 1.29, "rms_fermi_velocity_1e5_m_per_s": 2.41, "resistivity_times_mean_free_path_1e-16_ohm_m2": 75.7, "lowest_plasma_frequency_eV": 0.76, "highest_plasma_frequency_eV": 1.7, "resistivity_times_mean_free_path_along_best_axis_1e-16_ohm_m2": 46.0, "resistivity_times_mean_free_path_along_worst_axis_1e-16_ohm_m2": 184}, "ground_state": {"method": "r²SCAN+rVV10", "program": "dft", "energy_above_hull_meV_per_atom": 39, "magnetic_order": "none"}, "notes_on_the_results": {"notes": ["The plasma frequency is 1.70 eV along b, 1.22 at 4° from a and 0.76 at 4° from the normal to the ab plane, with a root mean square of 1.29. On their own k-mesh, these sums have 0.29 states per eV and atom at the Fermi level.", "The resistivity times λ is 46.0 × 10⁻¹⁶ Ω m² along b, 80.2 at 6° from a and 184 at 6° from the normal to the ab plane, with a harmonic mean of 75.7."]}, "run_times": {"this_property": ["r²SCAN+rVV10 single point with band energies, 5 runs (12 atoms, 150 k-points): from 28 s (bands at 69 k-points) to 1.9 min (bands at 514 k-points) on 16 vCPUs (Intel Xeon), summing to 6.6 min.", "BoltzTraP2, band interpolation and Boltzmann transport, 3 runs (12 atoms, 2 bands): from 2 s (69 irreducible k-points) to 2 s (514 irreducible k-points) on 4 vCPUs (Intel Xeon), summing to 6 s.", "Together these used 1.8 vCPU-hours."]}}